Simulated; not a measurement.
{"formula": "Ba6AsS2Cl3", "space_group": "C2/m", "property": "relaxed structure and formation energy", "method": {"name": "r²SCAN+rVV10", "program": "dft"}, "notes": ["A learned potential took the relaxation's first steps, and DFT finished it. No distortion of lower symmetry was looked for, except any that an order of spins or orbitals brings, so the crystal may be unstable against one.", "The hull is built from a list of measured and predicted phases of these elements, in the same method. Most of those were relaxed by a learned potential and then loosely by DFT, which in a few left the potential's cell as it was.", "The states at the Fermi level are averaged over about 0.1 eV.", "A label such as Ba1 counts that element's sites, in the structure's order.", "Our list of phases has no other structure of this formula, so none was compared."], "values": {"formation_energy_eV_per_atom": -2.261, "energy_above_hull_meV_per_atom": 2, "cohesive_energy_eV_per_atom": 4.47, "band_gap_eV": 0.0, "states_at_fermi_level_per_eV_per_atom": 0.34, "unenhanced_sommerfeld_coefficient_mJ_per_K2_per_mol_of_atoms": 0.8, "density_g_per_cm3": 4.5, "volume_Å3_per_atom": 32.89, "magnetic_order": "none", "dimensions_of_bonding": 3, "is_polar": false, "nearest_neighbours_Å": {"Ba–S": 3.13, "Ba–As": 3.17, "Ba–Cl": 3.24}, "neighbours": {"Ba1": "2 S at 3.14 Å, 1 As at 3.17 Å and 3 Cl (1 at 3.24 and 2 at 3.25 Å) [BaS₂AsCl₃ octahedron]", "Ba2": "2 S at 3.13 and 3.14 Å, 1 As at 3.17 Å and 3 Cl at 3.27 Å [BaS₂AsCl₃ octahedron]", "As": "6 Ba at 3.17 Å", "S": "6 Ba (2 at 3.13 and 4 at 3.14 Å)", "Cl1": "6 Ba (2 at 3.24 and 4 at 3.27 Å)", "Cl2": "6 Ba (2 at 3.25 and 4 at 3.27 Å)"}, "lowest_mixture_of_other_formulas": [{"formula": "Ba6As2SCl3", "space_group": "C2/m", "share_of_atoms": 0.5, "formation_energy_eV_per_atom": -2.155, "structure_is_from": "Alexandria"}, {"formula": "Ba6S5Cl", "space_group": "C2/m", "share_of_atoms": 0.3, "formation_energy_eV_per_atom": -2.439, "structure_is_from": "Alexandria"}, {"formula": "BaCl2", "space_group": "Pnma", "share_of_atoms": 0.15, "formation_energy_eV_per_atom": -3.03, "structure_is_from": "the Materials Project"}, {"formula": "Ba", "share_of_atoms": 0.05}], "energy_above_that_mixture_meV_per_atom": 2}, "structure": {"cell": {"a": 7.874, "b": 13.665, "c": 7.792, "beta": 109.7}, "sites": [["Ba", "4i", 0.258, 0, 0.7641], ["Ba", "8j", 0.2469, 0.1682, 0.236], ["As", "2a", 0, 0, 0], ["S", "4g", 0, 0.3333, 0], ["Cl", "2d", 0, 0.5, 0.5], ["Cl", "4h", 0, 0.1645, 0.5]], "relaxed_in": "r²SCAN+rVV10", "before_relaxation": {"source": "a calculated one from the Alexandria database", "space_group": "C2/m", "cell": {"a": 7.975, "b": 13.792, "c": 7.967, "beta": 109.48}, "sites": [["Ba", "4i", 0.2587, 0, 0.7679], ["Ba", "8j", 0.2453, 0.1681, 0.2315], ["As", "2a", 0, 0, 0], ["S", "4g", 0, 0.3334, 0], ["Cl", "2d", 0, 0.5, 0.5], ["Cl", "4h", 0, 0.1647, 0.5]]}}, "notes_on_the_results": {"notes": ["Through its 1 As, 2 S and 3 Cl, each Ba shares edges with 12 Ba, and corners with 6 Ba (Ba–S/As/Cl–Ba 178 to 180°).", "The formation energy is relative to bcc Ba, grey As, orthorhombic S₈ and Cl₂ molecules.", "No moments survive from a start with parallel spins."], "on_the_method": {"known_error": "On compounds with a large volume per atom in our tests, it missed measured formation enthalpies by 0.06 eV per atom and volumes by 1.7% on average. Its competing phases and elements may have used any of our builds. Put on one zero, their energies agreed within 0.13 meV per atom in nine of ten, but about one magnetic run in fifty ended in another state."}}, "run_times": {"relaxation_and_ground_state": ["The learned potential PET-MAD, first guess at the structure, which DFT may not use (12 atoms): 16 s on 4 vCPUs (AMD EPYC).", "r²SCAN+rVV10 single point (12 atoms, 3×3×3 k-mesh, spin-polarised): 22 s on 4 vCPUs (Intel Xeon).", "r²SCAN+rVV10 single point, 3 runs (12 atoms): from 7 s (100 k-points, spin-polarised, light settings) to 14 s (294 k-points) on 16 vCPUs, summing to 29 s.", "r²SCAN+rVV10 relaxation (12 atoms, 96 k-points, 5 steps): 14 s on 16 vCPUs (Intel Xeon).", "r²SCAN+rVV10 single point with band energies (12 atoms, 5×5×5 k-mesh, bands at 189 k-points): 31 s on 16 vCPUs (Intel Xeon).", "Together these used 22 vCPU-minutes."]}}